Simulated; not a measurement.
{"material": "amorphous SiO₂/largely crystalline HfO₂ with an oxide layer of 75% Nb and 25% Zr", "family": "dipole layers between amorphous silica and largely crystalline hafnia", "design": {"dopant": "Nb", "codopant": "Zr", "share": 25}, "added_cations_1e14_per_cm2": {"Nb": 5.44, "Zr": 1.81}, "method": "Learned potentials made this structure. NEP89 quenched the two films, and PET-MAD relaxed them, and then, with every mass set to 25 u, melted the middle of the stack at 5000 K, held it at 3200 K for 4.5 ps, cooled it to 1400 K in 9 ps and then to 100 K, and relaxed it. r²SCAN at 500 eV (PAW, Γ point, dipole correction) then relaxed it for up to 12 steps, towards 0.12 eV/Å. Atoms tagged 0 stayed where the potentials put them, and those tagged 2 moved as one body. The undoped stacks' and crystalline oxides' values were calculated beforehand in the DFT code, with the same PAW files. A threshold shift is the vacuum step of a blank, which is the same stack with a layer of HfO₂, less this stack's.", "check_against_measurements": "This method missed its check: for six elements, differences between mean shifts were 0.32 V off, where 0.25 was allowed and predicting no change gives 0.44. That supports a large change's direction, and not its size. The other quantities are unchecked. No measured shift was compared for Nb. No measured shift was compared for Zr.", "limits": "There is no silicon channel, gate metal or fixed charge, and the layer was put at the interface by hand. The potentials have no explicit long-range electrostatics. PET-MAD's energies favour large dipoles more than r²SCAN's do, so it probably exaggerates differences between layers. The slab's free faces can set its gap. The melt's height is fixed by an assumed volume for each oxide, which the added thickness mostly repeats.", "note": "This is one small glass. Its step scatters from glass to glass by 0.6 to 1.2 V, depending on the layer, so only the mean of many is a prediction. A state's shares are as the DFT code divides it among the atoms, and another division would give other shares.", "zero_of_the_shifts": "The blank only adds HfO₂ to HfO₂, which should shift nothing, yet its vacuum step lies 0.26 ± 0.05 V from that of the stack with no layer, for an unknown cause. So the zero of these shifts is unsure by about that much, and those from the blank were mostly more negative than the measured ones. This layer's mean shift is negative from the blank and positive from the stack with no layer, so the calculation doesn't show which way it moves a threshold.", "threshold_shift_of_all_cells_V": {"mean": -0.156, "standard_error": 0.06, "cells": 126, "mean_from_the_stack_with_no_layer": 0.112}, "r2SCAN": {"vacuum_step_hafnia_less_silica_eV": -0.818, "slab_gap_eV": 2.678, "highest_filled_state_shares": {"Si": 0.0, "O": 0.94, "Hf": 0.06, "Nb": 0.0, "Zr": 0.0}, "lowest_empty_state_shares": {"Si": 0.01, "O": 0.31, "Hf": 0.02, "Nb": 0.59, "Zr": 0.06}, "threshold_shift_V": -1.274, "largest_force_left_eV_per_angstrom": 0.097, "dopants": {"Nb": {"effective_coordination_number": 4.68, "oxygen_bond_angstrom": 1.935, "share_of_its_oxygens_on_Si": 0.19, "share_of_its_oxygens_on_Hf": 0.46}, "Zr": {"effective_coordination_number": 5.8, "oxygen_bond_angstrom": 2.113, "share_of_its_oxygens_on_Si": 0.17, "share_of_its_oxygens_on_Hf": 0.42}}, "Si_O_Si_bridges": 45, "oxygens_on_one_Si": 6, "O_O_bonds": 0}, "structure_from_the_learned_potentials": {"cell_angstrom": [10.5, 10.5, 30.0], "elements": "Si O Si Si Si O O O O Si O O Si O O O O O Si O O Si O O Si Si O Si O Si O O O O Si O O Si O Si O O O Si Si O Si Si Si O Si O O O Si O O O O O O O O Si O O O O O Si O O O Hf Hf Hf Hf Hf Hf O Hf O Hf O O O O O Hf Hf O O O O Hf O O O Hf O O O O O Hf O O O O Hf Hf Hf Hf O O O O O O O O Hf O Hf O O O Hf O O O O Hf O O O O Hf O Hf O O Hf O Nb O O O O Zr O O Nb O O O O O O Zr O O O Nb Nb O Nb O Nb O O", "tags": "111101100011101111100011001001100010010001111001001111000110010000110111121221211111212122211222211112121211212212112211112112211122112222221222111111111111111111111111111", "positions_angstrom": [[9.27, 8.303, 12.225], [9.066, 9.874, 11.982], [5.35, 5.687, 11.916], [2.136, 6.929, 9.549], [8.864, 7.868, 6.58], [9.85, 1.704, 12.67], [1.125, 5.658, 9.505], [5.533, 2.681, 6.918], [7.373, 4.471, 6.278], [2.384, 2.802, 9.133], [2.277, 6.761, 13.72], [9.412, 4.332, 10.477], [5.855, 1.017, 12.226], [10.433, 10.126, 8.809], [4.222, 9.538, 10.336], [8.873, 1.216, 10.076], [9.003, 7.658, 10.749], [3.08, 1.519, 9.861], [7.826, 7.507, 9.632], [9.747, 3.645, 5.629], [7.304, 3.575, 8.722], [9.928, 2.061, 6.009], [7.676, 1.26, 14.983], [2.214, 7.375, 11.094], [4.35, 5.27, 9.038], [6.373, 3.944, 7.428], [4.466, 4.693, 12.882], [0.784, 9.171, 7.796], [3.167, 4.187, 8.918], [4.86, 3.484, 13.915], [0.867, 5.254, 12.011], [6.188, 0.344, 5.899], [8.029, 0.079, 7.744], [1.421, 7.861, 8.482], [0.518, 4.591, 10.561], [2.064, 2.247, 7.67], [4.922, 0.519, 8.252], [5.366, 8.74, 11.219], [10.311, 8.581, 6.66], [8.949, 4.845, 6.41], [3.718, 6.763, 9.117], [7.52, 5.981, 15.106], [8.418, 7.852, 13.534], [8.432, 4.638, 9.235], [4.381, 0.57, 9.761], [1.906, 10.106, 7.113], [2.13, 1.106, 6.537], [8.832, 0.925, 11.669], [5.07, 1.144, 6.752], [5.334, 5.141, 7.769], [7.451, 4.908, 13.878], [6.877, 5.511, 12.482], [5.46, 1.332, 10.694], [7.531, 5.925, 9.606], [7.746, 10.481, 6.139], [3.649, 1.097, 5.953], [9.071, 6.394, 5.905], [5.131, 5.058, 10.445], [5.734, 9.875, 12.375], [9.815, 1.931, 7.638], [0.899, 1.515, 5.538], [5.002, 7.296, 11.903], [9.45, 4.824, 7.968], [9.256, 0.728, 8.577], [8.181, 7.773, 8.065], [7.981, 8.925, 5.699], [4.983, 1.984, 13.237], [7.416, 1.444, 12.301], [8.751, 1.072, 5.422], [1.427, 6.758, 12.372], [6.592, 8.416, 10.172], [1.172, 3.163, 10.152], [1.821, 6.153, 20.866], [7.069, 9.102, 24.149], [5.401, 7.418, 19.318], [8.819, 6.518, 23.05], [5.317, 1.266, 23.048], [3.525, 4.792, 20.51], [5.317, 6.515, 23.052], [5.312, 6.197, 20.961], [7.155, 4.692, 20.532], [6.873, 0.749, 18.803], [8.855, 2.095, 19.211], [3.662, 6.058, 18.961], [1.816, 10.397, 24.519], [9.929, 3.925, 18.705], [0.072, 5.109, 22.571], [8.875, 6.146, 20.73], [0.068, 9.104, 24.15], [1.817, 6.516, 23.055], [0.064, 10.358, 22.566], [8.751, 0.902, 17.334], [2.617, 6.221, 16.562], [3.566, 10.354, 22.564], [0.068, 3.852, 24.152], [7.069, 2.379, 22.76], [1.815, 2.703, 24.576], [5.287, 3.679, 20.501], [8.779, 7.663, 19.184], [3.974, 8.496, 18.29], [8.851, 3.599, 20.815], [8.819, 7.953, 24.577], [7.712, 9.039, 16.057], [5.317, 10.394, 24.521], [7.123, 10.001, 20.495], [0.069, 7.635, 22.76], [10.44, 1.566, 15.424], [8.578, 6.563, 17.231], [8.816, 10.395, 24.525], [3.614, 10.134, 20.528], [8.819, 1.267, 23.05], [3.568, 9.102, 24.148], [0.057, 10.416, 17.108], [1.818, 7.956, 24.578], [0.216, 1.336, 18.743], [1.686, 8.651, 17.334], [7.07, 10.352, 22.564], [3.567, 7.628, 22.763], [5.349, 1.033, 20.883], [2.045, 0.689, 17.091], [6.344, 3.846, 14.485], [5.419, 2.176, 19.097], [0.067, 2.386, 22.757], [2.072, 1.992, 18.951], [0.334, 6.238, 18.684], [7.069, 7.629, 22.761], [8.815, 5.144, 24.522], [2.083, 7.407, 18.943], [8.535, 1.024, 20.819], [8.974, 3.94, 16.372], [5.318, 2.702, 24.574], [3.564, 5.102, 22.568], [0.048, 4.885, 20.434], [6.891, 5.952, 18.933], [7.065, 5.103, 22.566], [3.567, 2.379, 22.761], [5.316, 5.144, 24.524], [3.566, 3.851, 24.152], [8.819, 2.703, 24.578], [1.815, 1.268, 23.046], [1.51, 3.875, 16.996], [5.318, 7.954, 24.575], [7.068, 3.85, 24.15], [1.818, 5.146, 24.531], [6.905, 0.641, 16.686], [1.805, 3.696, 20.133], [7.204, 3.426, 18.758], [8.816, 4.065, 13.734], [10.347, 8.886, 15.485], [1.614, 7.643, 15.385], [9.873, 9.031, 18.323], [5.948, 2.171, 16.942], [10.472, 4.906, 17.068], [5.27, 5.217, 16.833], [3.858, 0.758, 18.762], [5.264, 10.138, 16.522], [3.79, 3.6, 15.154], [5.281, 8.901, 20.68], [0.026, 6.274, 15.669], [7.27, 4.975, 17.096], [6.99, 8.543, 18.808], [2.191, 8.797, 20.256], [2.218, 1.15, 20.75], [9.16, 2.235, 14.382], [8.736, 7.724, 15.463], [8.587, 8.756, 20.79], [3.529, 4.587, 16.778], [3.729, 3.368, 18.366], [3.425, 9.825, 16.936], [0.263, 7.866, 12.659], [3.06, 9.147, 15.272]]}, "structure_after_r2SCAN": {"cell_angstrom": [10.5, 10.5, 30.0], "elements": "Si O Si Si Si O O O O Si O O Si O O O O O Si O O Si O O Si Si O Si O Si O O O O Si O O Si O Si O O O Si Si O Si Si Si O Si O O O Si O O O O O O O O Si O O O O O Si O O O Hf Hf Hf Hf Hf Hf O Hf O Hf O O O O O Hf Hf O O O O Hf O O O Hf O O O O O Hf O O O O Hf Hf Hf Hf O O O O O O O O Hf O Hf O O O Hf O O O O Hf O O O O Hf O Hf O O Hf O Nb O O O O Zr O O Nb O O O O O O Zr O O O Nb Nb O Nb O Nb O O", "tags": "111101100011101111100011001001100010010001111001001111000110010000110111121221211111212122211222211112121211212212112211112112211122112222221222111111111111111111111111111", "positions_angstrom": [[9.384, 8.341, 12.172], [9.297, 9.921, 11.93], [5.369, 5.714, 11.887], [2.132, 6.909, 9.524], [8.864, 7.868, 6.58], [9.929, 1.811, 12.595], [1.115, 5.643, 9.483], [5.533, 2.681, 6.918], [7.373, 4.471, 6.278], [2.384, 2.802, 9.133], [2.403, 6.7, 13.638], [9.414, 4.317, 10.471], [5.92, 1.025, 12.209], [10.433, 10.126, 8.809], [4.265, 9.55, 10.334], [8.891, 1.249, 10.057], [9.11, 7.689, 10.699], [3.093, 1.525, 9.86], [7.877, 7.514, 9.642], [9.747, 3.645, 5.629], [7.304, 3.575, 8.722], [9.928, 2.061, 6.009], [7.814, 1.357, 14.856], [2.207, 7.373, 11.059], [4.35, 5.27, 9.038], [6.373, 3.944, 7.428], [4.535, 4.706, 12.869], [0.784, 9.171, 7.796], [3.167, 4.187, 8.918], [4.966, 3.51, 13.9], [0.913, 5.216, 11.986], [6.188, 0.344, 5.899], [8.029, 0.079, 7.744], [1.421, 7.861, 8.482], [0.518, 4.57, 10.543], [2.064, 2.247, 7.67], [4.922, 0.519, 8.252], [5.403, 8.758, 11.224], [10.311, 8.581, 6.66], [8.949, 4.845, 6.41], [3.718, 6.763, 9.117], [7.594, 6.057, 14.96], [8.441, 7.917, 13.409], [8.434, 4.635, 9.236], [4.401, 0.584, 9.768], [1.906, 10.106, 7.113], [2.13, 1.106, 6.537], [8.931, 0.958, 11.65], [5.07, 1.144, 6.752], [5.334, 5.141, 7.769], [7.54, 4.976, 13.743], [6.914, 5.568, 12.375], [5.479, 1.353, 10.692], [7.56, 5.937, 9.622], [7.746, 10.481, 6.139], [3.649, 1.097, 5.953], [9.071, 6.394, 5.905], [5.135, 5.063, 10.431], [5.766, 9.89, 12.376], [9.815, 1.931, 7.638], [0.899, 1.515, 5.538], [5.0, 7.315, 11.877], [9.45, 4.824, 7.968], [9.256, 0.728, 8.577], [8.181, 7.773, 8.065], [7.981, 8.925, 5.699], [5.092, 2.007, 13.241], [7.486, 1.394, 12.252], [8.751, 1.072, 5.422], [1.49, 6.705, 12.34], [6.66, 8.428, 10.213], [1.167, 3.143, 10.141], [1.942, 6.173, 20.621], [7.169, 9.096, 23.923], [5.51, 7.423, 19.071], [8.919, 6.512, 22.824], [5.417, 1.26, 22.822], [3.632, 4.785, 20.295], [5.417, 6.51, 22.825], [5.369, 6.209, 20.716], [7.272, 4.685, 20.32], [6.94, 0.727, 18.574], [8.961, 2.121, 19.004], [3.749, 6.003, 18.687], [1.916, 10.391, 24.292], [9.934, 4.042, 18.465], [0.172, 5.104, 22.345], [8.968, 6.156, 20.528], [0.168, 9.099, 23.924], [1.917, 6.51, 22.828], [0.164, 10.353, 22.34], [8.844, 0.917, 17.158], [2.636, 6.297, 16.411], [3.666, 10.348, 22.338], [0.168, 3.847, 23.926], [7.169, 2.373, 22.534], [1.915, 2.697, 24.349], [5.405, 3.68, 20.304], [8.921, 7.687, 19.002], [4.098, 8.439, 17.963], [8.978, 3.602, 20.606], [8.919, 7.948, 24.351], [7.746, 9.103, 15.906], [5.417, 10.389, 24.294], [7.225, 9.995, 20.276], [0.169, 7.629, 22.534], [10.574, 1.688, 15.321], [8.653, 6.599, 17.049], [8.916, 10.39, 24.298], [3.734, 10.16, 20.315], [8.919, 1.261, 22.823], [3.668, 9.096, 23.922], [0.158, 10.472, 16.926], [1.918, 7.95, 24.352], [0.314, 1.418, 18.537], [1.761, 8.694, 17.093], [7.17, 10.346, 22.338], [3.667, 7.623, 22.536], [5.451, 1.035, 20.664], [2.14, 0.716, 16.906], [6.468, 3.908, 14.424], [5.518, 2.185, 18.888], [0.167, 2.381, 22.531], [2.186, 2.009, 18.742], [0.416, 6.297, 18.471], [7.169, 7.623, 22.535], [8.915, 5.139, 24.295], [2.197, 7.409, 18.669], [8.615, 1.037, 20.584], [9.092, 3.977, 16.106], [5.418, 2.697, 24.348], [3.664, 5.096, 22.342], [0.156, 4.912, 20.221], [6.972, 5.927, 18.72], [7.165, 5.097, 22.34], [3.667, 2.374, 22.534], [5.416, 5.138, 24.298], [3.666, 3.845, 23.925], [8.919, 2.698, 24.351], [1.915, 1.262, 22.82], [1.608, 3.931, 16.872], [5.418, 7.948, 24.348], [7.168, 3.845, 23.923], [1.918, 5.14, 24.305], [6.994, 0.662, 16.499], [1.869, 3.714, 19.915], [7.307, 3.416, 18.554], [8.905, 4.175, 13.524], [10.38, 8.987, 15.3], [1.641, 7.748, 15.168], [9.981, 9.066, 18.123], [6.034, 2.202, 16.747], [10.578, 4.966, 16.862], [5.368, 5.327, 16.636], [3.969, 0.761, 18.536], [5.329, 10.195, 16.274], [3.896, 3.63, 15.131], [5.374, 8.903, 20.422], [0.072, 6.366, 15.478], [7.351, 4.985, 16.893], [7.118, 8.525, 18.609], [2.349, 8.812, 19.955], [2.324, 1.164, 20.526], [9.28, 2.383, 14.321], [8.788, 7.787, 15.333], [8.707, 8.782, 20.59], [3.619, 4.714, 16.694], [3.834, 3.405, 18.215], [3.518, 9.849, 16.696], [0.334, 7.813, 12.703], [3.098, 9.23, 15.018]]}, "run_times": ["melt and quench of 2 cells with the learned potential PET-MAD, 64 runs (171 atoms): 4,089 to 6,558 s each on 4 vCPUs (AMD EPYC).", "r²SCAN relaxation, 128 runs (171 atoms): 105 to 1,025 s each on 16 vCPUs (AMD EPYC, Intel Xeon).", "HSE06 single point, 4 runs (171 atoms): 503 to 756 s each on 16 vCPUs (AMD EPYC)."]}